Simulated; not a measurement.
{"formula": "Sr6Te3SeS2", "space_group": "C2/m", "property": "refractive index and optical absorption", "method": {"name": "r²SCAN+rVV10 by independent particles, moved to HSE06's gap, without excitons, local fields, phonons or spin–orbit coupling", "program": "dft", "known_error": "In our tests on 54 crystals with direct gaps over 1.2 eV, it missed the refractive index measured below the gap by 3% on average, while Abbe numbers were about a quarter too high, and absorption near the edge was often only half the measured."}, "notes": ["If p, d or f levels of Te form a band edge, spin–orbit coupling mixes them, which can brighten a weak or forbidden transition, though not one that parity forbids, and can shrink the spread between polarisations.", "The onsets share the error of HSE06's gap. In our tests on 150 semiconductors to which it gave 1 to 4 eV, HSE06 missed the measured gap by 0.3 eV on average, and was up to about 1 eV too narrow in ionic ones.", "Coordinates of k are in the reciprocal axes of the conventional cell.", "The remaining notes are on the crystal's structure and ground state.", "The gap in r²SCAN+rVV10 is typically 20 to 30% too narrow, by our tests.", "With spin–orbit coupling a gap in r²SCAN+rVV10 is usually too narrow, so it needn't be nearer the real one than the gap without."], "caution": "Some of these results are doubtful; see the notes after them.", "values": {"refractive_index_at_long_wavelengths": 2.25, "electronic_permittivity": 5.04, "refractive_index_at_589_nm": 2.38, "birefringence_at_long_wavelengths": 0.008, "birefringence_at_589_nm": 0.001, "abbe_number": null, "onset_of_direct_absorption_at_1_per_μm_eV": 3.12, "onset_above_band_gap_eV": 0.67, "onset_of_direct_absorption_at_10_per_μm_eV": 3.48, "direct_absorption_at_589_nm_per_μm": 0, "efficiency_of_an_ideal_solar_cell_0.5_μm_thick_by_direct_absorption_percent": 2.5}, "structure": {"cell": {"a": 7.793, "b": 13.497, "c": 7.841, "beta": 109.35}, "sites": [["Sr", "4i", 0.2371, 0, 0.7283], ["Sr", "8j", 0.246, 0.3304, 0.7295], ["Te", "2a", 0, 0, 0], ["Te", "4g", 0, 0.3351, 0], ["Se", "2d", 0, 0.5, 0.5], ["S", "4h", 0, 0.1668, 0.5]], "relaxed_in": "r²SCAN+rVV10", "starting_structure": "a calculated one from the Alexandria database"}, "ground_state": {"method": "r²SCAN+rVV10", "program": "dft", "energy_above_hull_meV_per_atom": 35, "magnetic_order": "none"}, "notes_on_the_results": {"notes": ["Every transition is moved up by 0.44 eV, which makes the least direct gap 3.04 eV, as in HSE06. The band gap in HSE06 is 2.44 eV, and without phonons nothing is absorbed between the two.", "The transition across r²SCAN+rVV10's least direct gap, at a point near k = (0, 0.84, 0), is forbidden or nearly so: its Kane energy 2|p|²/m is under 0.01 eV. The first transition at that point whose mean Kane energy is 1 eV or more lies 0.22 eV higher.", "Some polarisation reaches 1 per μm at 3.11 eV, and at 3.42 eV all of them do, a spread of 0.31 eV. The first polarisation lies along a and the last perpendicular to the ab plane, 90° apart.", "Up to 10 eV, the mean ε₂, smoothed by 0.1 eV, has a peak of 7.6 at 6.7 eV.", "The mean index rises by 0.1231 from 656 to 486 nm, for an Abbe number of 11.2, which doesn't count, since with phonons the crystal would absorb some of that light across its indirect gap.", "Sunlight (AM1.5G) offers 6.9 mA/cm² above the band gap of 2.44 eV, of which a film 500 nm thick on a mirror, with no reflection at its front, absorbs 1.3 by direct transitions. With only the radiative loss of a perfect absorber with that gap, a film's efficiency would be 2.5%. With so indirect a gap a real film also absorbs with a phonon's help, as silicon does, and could be far more efficient.", "Spin–orbit coupling, which is left out, narrows the least direct gap by 0.10 eV, and may move the onsets by as much."]}, "run_times": {"this_property": ["HSE06 single point with band energies (12 atoms, 3×3×3 k-mesh, bands at 5 k-points): 34 s on 16 vCPUs (AMD EPYC).", "r²SCAN+rVV10 single point with independent-particle optics, 2 runs (12 atoms, 45 k-points): 28 s (1 k-point for the optics, 58 empty bands) and 15 min (98 empty bands, k·p interpolation between the k-points) on 4 vCPUs (AMD EPYC).", "Together these used 70 vCPU-minutes."]}}